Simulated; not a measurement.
{"series": "Core levels of the products of the adsorption of HBr on Si(111)", "what_changes": "how the surface is ended", "about": "These values are gathered from the members' own records, and the series may have further members that aren't given here. A pair of members is compared in the methods that have both. The methods disagree on it if two put it in opposite orders, each by more than any stated margin, and it's otherwise too close to tell if one is within that margin. Signs are counted likewise. A percentage is null where the mean size is within the margin. Agreement between methods doesn't show that they're right.", "quantities": [{"quantity": "Br 3d5/2 binding energy from the clean face's vacuum level, in eV", "methods_and_checks": ["Plane-wave PAW DFT in VASP 6.6.1, as the difference of total energies with and without a core hole, corrected on a surface for the hole's periodic images. Each functional takes the same structure, which r²SCAN+rVV10 in our DFT code relaxed, mostly from a learned potential's proposal. Each element's binding energies are tied to one measured line, so the functionals' agreement on their size shows little, and it's their changes between members that test them. The runs have a frozen core, and on our test molecules r²SCAN's 2p shifts of Al, Si, P and S were on average 6 to 7% larger than all-electron PySCF's, by up to 0.6 eV, and some metals' were off by as large a share or more. A small shift whose initial- and final-state parts nearly cancel can be off by a larger one. A member with unlike atoms of an element gives the sort that its note names. Unless the quantity names an element, that atom can be of another element from one member to the next, as the one that binds comes first. Outside metals each face has its own zero, its vacuum level, so a change of binding energy between faces includes that of their potentials, and spectra wouldn't show it as it stands. Members can differ in their site and coverage, and their own records have the known errors."], "members": [{"member": "bare Si(111), with adatoms and rest atoms (2×2)", "note": "3d5/2 of Br, bonded to Si of the surface; its sort is unchecked against measurements", "r²SCAN": 73.9, "HSE06": 73.84, "PBEsol": 73.89}, {"member": "Si(111), with one OH on each top Si atom", "note": "3d5/2 of Br (which has no bond to the surface); its sort is unchecked against measurements", "r²SCAN": 72.89, "HSE06": 72.85, "PBEsol": 72.96}], "agreement": {"margin": 0.1, "all methods": {"on_each_member's_sign": {"agree": 2, "disagree": 0}, "on_each_pair's_order": {"agree": 1, "disagree": 0}}, "HSE06 against r²SCAN": {"on_each_member's_sign": {"agree": 2, "disagree": 0}, "on_each_pair's_order": {"agree": 1, "disagree": 0}, "mean_difference": -0.05, "mean_absolute_difference_as_percent_of_the_mean_size": 0.1, "mean_absolute_difference_in_changes_between_members_as_percent_of_their_mean_size": 2.0}, "PBEsol against r²SCAN": {"on_each_member's_sign": {"agree": 2, "disagree": 0}, "on_each_pair's_order": {"agree": 1, "disagree": 0}, "mean_difference": 0.03, "mean_absolute_difference_as_percent_of_the_mean_size": 0.1, "mean_absolute_difference_in_changes_between_members_as_percent_of_their_mean_size": 7.9}}}, {"quantity": "shift from free HBr's Br bonded to H, in eV", "methods_and_checks": ["Plane-wave PAW DFT in VASP 6.6.1, as the difference of total energies with and without a core hole, corrected on a surface for the hole's periodic images. Each functional takes the same structure, which r²SCAN+rVV10 in our DFT code relaxed, mostly from a learned potential's proposal. Each element's binding energies are tied to one measured line, so the functionals' agreement on their size shows little, and it's their changes between members that test them. The runs have a frozen core, and on our test molecules r²SCAN's 2p shifts of Al, Si, P and S were on average 6 to 7% larger than all-electron PySCF's, by up to 0.6 eV, and some metals' were off by as large a share or more. A small shift whose initial- and final-state parts nearly cancel can be off by a larger one. A member with unlike atoms of an element gives the sort that its note names. Unless the quantity names an element, that atom can be of another element from one member to the next, as the one that binds comes first. Outside metals each face has its own zero, its vacuum level, so a change of binding energy between faces includes that of their potentials, and spectra wouldn't show it as it stands. Members can differ in their site and coverage, and their own records have the known errors."], "members": [{"member": "bare Si(111), with adatoms and rest atoms (2×2)", "note": "3d5/2 of Br, bonded to Si of the surface; counted from free HBr's Br bonded to H; its sort is unchecked against measurements", "r²SCAN": -3.46, "HSE06": -3.52, "PBEsol": -3.47}, {"member": "Si(111), with one OH on each top Si atom", "note": "3d5/2 of Br (which has no bond to the surface); counted from free HBr's Br bonded to H; its sort is unchecked against measurements", "r²SCAN": -4.47, "HSE06": -4.51, "PBEsol": -4.4}], "agreement": {"margin": 0.1, "all methods": {"on_each_member's_sign": {"agree": 2, "disagree": 0}, "on_each_pair's_order": {"agree": 1, "disagree": 0}}, "HSE06 against r²SCAN": {"on_each_member's_sign": {"agree": 2, "disagree": 0}, "on_each_pair's_order": {"agree": 1, "disagree": 0}, "mean_difference": -0.05, "mean_absolute_difference_as_percent_of_the_mean_size": 1.3, "mean_absolute_difference_in_changes_between_members_as_percent_of_their_mean_size": 2.0}, "PBEsol against r²SCAN": {"on_each_member's_sign": {"agree": 2, "disagree": 0}, "on_each_pair's_order": {"agree": 1, "disagree": 0}, "mean_difference": 0.03, "mean_absolute_difference_as_percent_of_the_mean_size": 1.0, "mean_absolute_difference_in_changes_between_members_as_percent_of_their_mean_size": 7.9}}}]}